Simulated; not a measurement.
{"defect": "a dangling bond on Si, backed by two Ge and one O", "passivant": "Al in place of the Si", "place": "0.4 Å into the Si₀.₇₅Ge₀.₂₅ from interface 4, the lower (001) face of Si₀.₇₅Ge₀.₂₅ under SiO₂", "stack": "HfO₂/SiO₂ on Si₀.₇₅Ge₀.₂₅(001)", "series": ["one dangling bond's passivants (at H114, a dangling bond on Si, backed by two Ge and one O) in a stack of HfO₂/SiO₂ on Si₀.₇₅Ge₀.₂₅(001), by the passivant", "Al in place of the Si on the dangling bonds in a stack of HfO₂/SiO₂ on Si₀.₇₅Ge₀.₂₅(001)", "Al in place of the X (X is the site's own atom), at the dangling bond that H114 leaves in a stack of HfO₂/SiO₂ on Si(001), and in stacks of the same bonding, by the channel's share of Ge"], "model": "The clean cell has 289 atoms and is 10.9 × 10.9 Å in the plane. It repeats 16 Å of Si₀.₇₅Ge₀.₂₅, 6 Å of amorphous SiO₂, 10 Å of amorphous HfO₂ and 6 Å of amorphous SiO₂, with no vacuum. The cell is a periodic stack of 16 Å of Si₀.₇₅Ge₀.₂₅(001), at Si's r²SCAN lattice in the plane, and 10 Å of amorphous HfO₂, of about 9.5 g/cm³, with 6 Å of amorphous SiO₂ between them on each side. The alloy is ordered, and its outermost plane on each face is all Si. The channel's two faces have 24 Si–O and 4 Si–H bonds, and 2 Si–Si between their own atoms. The film has just enough oxygen to close every shell. The learned potentials NEP89 and PET-MAD melted the film and cooled it over about 160 ps, with restraints that kept the faces' chosen bonds, the layers and a small dipole, and kept it from crystallising. It was chosen from several such quenches for a clean gap and a weak field in the channel, in r²SCAN, as HfO₂/SiO₂ on Si(001), whose elements were then changed. r²SCAN made and undid 12 defects in it, to let it settle, and relaxed its atoms and its period. A real interface has many local structures, and this is only one model.", "method": "Plane-wave PAW DFT in our DFT code, with waves that fade out about a cutoff of 510 eV and end at 561, the one k-point (¼, ¼, ¼) and 0.01 eV of Gaussian smearing. The meta-GGA r²SCAN and the screened hybrid HSE06 each relaxed all the atoms, at a fixed lattice. The learned potential PET-MAD, which knows no charge, relaxed 10 starts of the bare defect and 14 with the passivant, and proposed their forms. Rough neutral single points, and then the relaxed states' orbitals, suggested which charges could be stable with the Fermi level between about -1.6 and 2.5 eV on HSE06's scale below. No charge past ±4 was tried, nor past ±2 in a cell that differs from the clean one only by an O atom or an added H. r²SCAN relaxed the likeliest forms, and any that were built by rule, with the charge +1, 0 or −1 when bare and +2, 0 or −2 with the passivant. HSE06 relaxed the lowest of them, and further starts. Each charge's lowest state was then solved again with a free spin and a search for lower electronic states. A charge counts only if it stays at the defect, and its periodic images are removed by this study's own solution of Komsa and Pasquarello's model for layered dielectrics. The single points are only of the charges that HSE06 holds. So small a cell can't show a shallow level. A layer's band edges are calculated apart, in the same functional on a k-mesh, and lined up by the potential at its inner atoms. They are the bulk material's, and lack a thin layer's confinement, though a monolayer's are those of the lone sheet. A crystal's have r²SCAN's shift from spin–orbit coupling, which nothing else has, and a glass's lie in the tails of its bands. No energy has vibrations or temperature.", "known_errors": "Against 10 measured activation energies of H₂'s reaction with dangling bonds and of the H's loss, with zero-point terms, HSE06 was 0.35 eV off on average (16% of their size). That missed our marks, but beat predicting no change between like cases. The others' mean misses were: HISS 0.36 eV (17%), r²SCAN 0.39 eV (18%). At the Si and Ge of a channel, its barriers counted from H₂ in the gas were on average 0.33 eV too low (21%), and its energies to free an H atom 0.48 eV too high (18%). Some of the measured barriers count from H₂ dissolved in the oxide, which could move that first error by 0.1 eV (6%) either way. Those are all in Si, SiGe, SiC or SiO₂, and no other material's, passivant's or step's energy was checked. r²SCAN's anharmonic X–H stretches were on average 2.6% from 12 measured ones, some of them on free surfaces. That failed our check, as it did no better between like cases than predicting no change. Against 10 measured levels of dangling bonds at Si and SiC under SiO₂, HSE06 was 0.58 eV off on average (28% of the gap). That failed our check, as it did no better between like cases than predicting no change. On Si its +1/0 levels were on average 0.31 eV too low (28%), and its 0/−1 levels 0.13 eV too high (12%). On SiC those of a C adatom over a second-layer C, which may not be the measured centre, were 2.01 eV too high (62%). Against 46 measured levels of main-group defects in bulk crystals, placed in the middle of such stacks' channels, HSE06 gave a value for 43, and was 0.13 eV off on average (7% of the gap). That missed our marks, but beat predicting no change between like cases. Against 24 measured levels of transition metals placed likewise, HSE06 was 0.18 eV off on average (13% of the gap). That passed our check. Against 9 measured levels in insulators, which are less surely assigned, HSE06 gave a value for 7, and was 0.54 eV off on average (8% of the insulator's calculated gap), mostly too low. That missed our marks, but beat predicting no change between like cases. Against 36 measured valence offsets at insulators, HSE06 was 0.73 eV off on average (36% of their size), mostly too low. That missed our marks, but beat predicting no change between like cases. HSE06's isotropic hyperfine couplings were a median of 22% from 9 measured ones. That missed our marks, but beat predicting no change between like cases. This stack's HSE06 barrier for holes from amorphous HfO₂ into amorphous SiO₂, as a mean over its interfaces, is 0.54 eV (53%) under the median of 2 laboratories' measurements. A 4×4 k-mesh moved r²SCAN's formation energies of seven defects by up to 0.03 eV (about 1%) in a stack on Si that is 12 Å wide, and a Si vacancy's by 0.18 eV (about 5%) in one of 11 Å. The search for forms had one round unless the method says two, and it can miss a lower one, above all in a glass. After one round, a harder search put some charge over 0.1 eV lower in r²SCAN in 18 of 70 random defects, by 0.55 eV on average (19% of those formation energies) and up to 1.3. After two, a third round did so in 8 of 50 others, by 0.47 eV on average (23% of those formation energies) and up to 1.0. A state with fewer than two unpaired electrons had our DFT code's light search for lower electronic states, and its standard one lowered none of 180 such states. In 139 defects, VASP's r²SCAN levels on the same structures differed by 0.02 eV on average (0.8% of the first layer's HSE06 gap). In 73 cases drawn at random, a wider search from another seed found a passivated form over 0.1 eV lower in r²SCAN for 21, by up to 3.44 eV (74% of its binding energy). In 69 cases, VASP's r²SCAN binding energy on the same structures differed by 0.03 eV on average (0.5%).", "notes": ["Bare: At a level outside the gap of Si₀.₇₅Ge₀.₂₅, one of the two charges would in time give its carrier to those bands. It stays at the defect here, since this thin cell's gap is wider or its own atoms hold it.", "With the passivant: Other charges were tried only in r²SCAN, which gave none that HSE06 took up. This cell can't show a shallow level."], "conventions": "Edges, levels and orbitals count from each functional's own valence edge of Si₀.₇₅Ge₀.₂₅, where that layer comes nearest to the bare defect. A built-in field makes that edge vary with depth, which moves any energy that changes the charge. A binding energy is what it takes to remove the passivant, and a reaction energy is negative where passivation gives energy off. A solid element has its r²SCAN structure, a dense k-mesh, and no spin unless it's Cr, Mn, Fe, Co or Ni. A hybrid's energy for a metal is a doubtful zero, as the program often warned there of an unstable state, and its search lowered Co and Ni by 0.1 to 0.3 eV an atom. An energy at an edge or at mid-gap has the Fermi level there in Si₀.₇₅Ge₀.₂₅, and each defect in its lowest held charge. Atoms keep their numbers in the clean stack, added ones follow those, and z runs across the layers. Each near atom is at its periodic image nearest the defect, so a bond may cross the cell's edge. An IAO charge is an atom's charge in our DFT code's intrinsic atomic orbitals.", "band_edges_eV": {"HSE06": {"Si₀.₇₅Ge₀.₂₅": {"valence": 0.0, "conduction": 0.91}, "amorphous HfO₂": {"valence": -3.5, "conduction": 2.05}, "amorphous SiO₂": {"valence": -4.07, "conduction": 3.4}}, "HISS": {"Si₀.₇₅Ge₀.₂₅": {"valence": 0.0, "conduction": 1.17}, "amorphous HfO₂": {"valence": -3.94, "conduction": 2.42}, "amorphous SiO₂": {"valence": -4.61, "conduction": 3.93}}, "TASK": {"Si₀.₇₅Ge₀.₂₅": {"valence": 0.0, "conduction": 0.84}, "amorphous HfO₂": {"valence": -3.25, "conduction": 2.07}, "amorphous SiO₂": {"valence": -3.86, "conduction": 4.64}}, "r²SCAN": {"Si₀.₇₅Ge₀.₂₅": {"valence": 0.0, "conduction": 0.57}, "amorphous HfO₂": {"valence": -2.99, "conduction": 1.46}, "amorphous SiO₂": {"valence": -3.46, "conduction": 2.9}}, "G₀W₀ from HSE06, in the bulk crystal, on HSE06's scale, with no like correction to the defect's levels": {"known_error": "G₀W₀'s edges aren't shown to be better than the hybrids'. It has no vertex terms or vibrations, its gap of Si is 1.41 eV, or 26% over the 1.12 measured at room temperature, and a start from r²SCAN made seven crystals' gaps 6 to 15% narrower.", "Si₀.₇₅Ge₀.₂₅": {"valence": -0.55, "conduction": 0.63}}}, "reaction_energy_at_mid-gap_eV": {"exchanging atoms with fcc Al and Si": {"HSE06": -0.72, "HISS": -0.81, "r²SCAN": -0.71}}, "effect on the gap of Si₀.₇₅Ge₀.₂₅": {"bare, it has a deep level in the gap; with the passivant, it is neutral across the gap": ["HSE06", "HISS", "r²SCAN"]}, "lowest_held_charges_as_the_Fermi_level_rises_through_that_gap": {"bare": {"HSE06": ["0", "−1"], "HISS": ["+1", "0", "−1"], "TASK": ["0", "−1"], "r²SCAN": ["0", "−1"]}, "passivated": {"HSE06": ["0"], "HISS": ["0"], "r²SCAN": ["0"]}}, "charge_transition_levels_eV": {"bare": {"+1/0": {"HSE06": -0.04, "HISS": 0.07, "TASK": -0.43, "r²SCAN": -0.28}, "0/−1": {"HSE06": 0.7, "HISS": 1.04, "TASK": 0.47, "r²SCAN": 0.48}}, "passivated": "No deep level was found."}, "agreement_of_the_functionals": {"all_give_the_reaction_with_the_elements_one_sign": true, "all_give_one_effect_on_the_gap": true}, "bare_at_mid-gap_in_HSE06": [{"charge": "0", "net_spin_moment_mu_B": 1, "atoms": [{"atom": "Si4", "bonds_angstrom": {"O110": 1.636, "Ge10": 2.368, "Ge15": 2.374}, "bond_angles_degrees": [101.9, 104.2, 111.8], "iao_charge": 0.57, "iao_charge_in_the_clean_stack": 0.73}], "largest_move_of_a_host_atom_angstrom": {"within 5 Å": 0.04, "beyond": 0.01}, "hirshfeld_spins": {"Si4": 0.58}, "hyperfine_couplings_MHz": [{"atom": "Si4", "isotope": "Si-29", "isotropic": -480.3, "principal_values": [-606.5, -418.7, -415.6]}, {"atom": "O110", "isotope": "O-17", "isotropic": -27.8, "principal_values": [-44.9, -19.6, -18.9]}, {"atom": "Si20", "isotope": "Si-29", "isotropic": -24.0, "principal_values": [-33.6, -19.6, -18.8]}, {"atom": "Si19", "isotope": "Si-29", "isotropic": -22.0, "principal_values": [-30.6, -18.3, -17.1]}], "localised_orbitals": [{"eV": -0.48, "spin": "up", "filling": 1.0, "share_on_the_near_atoms": 0.71, "largest_shares": {"Si4": 0.37, "Ge10": 0.09, "Ge15": 0.06}}, {"eV": 1.23, "spin": "down", "filling": 0.0, "share_on_the_near_atoms": 0.68, "largest_shares": {"Si4": 0.37, "Ge10": 0.07, "Ge15": 0.07}}], "included_correction_for_periodic_images_eV": 0.0}], "passivated_in_HSE06": [{"charge": "0", "net_spin_moment_mu_B": 0, "atoms": [{"atom": "Al290", "bonds_angstrom": {"O110": 1.687, "Ge10": 2.364, "Ge15": 2.379}, "bond_angles_degrees": [110.0, 112.5, 121.5], "iao_charge": 0.77}], "new_bonds_angstrom": {"Ge10–Al290": 2.36, "Ge15–Al290": 2.38, "O110–Al290": 1.69}, "largest_move_of_a_host_atom_angstrom": {"within 5 Å": 0.15, "beyond": 0.05}, "included_correction_for_periodic_images_eV": 0.0, "near_atoms_angstrom": {"Al290": [0.0, 0.0, 0.0], "O110": [-1.08, -1.03, -0.78], "Ge10": [-1.18, 1.76, 1.04], "Ge15": [1.73, -1.17, 1.13], "Si3": [-1.98, -2.28, -0.28], "Si19": [-2.43, 0.22, 2.43], "Si20": [0.4, -2.52, 2.58], "Si18": [0.34, 2.98, 2.44], "Ge23": [3.1, 0.31, 2.46], "Si11": [-3.7, -1.19, 0.97], "Si12": [-0.88, -3.79, 1.1], "Si7": [3.3, -2.36, -0.13], "Si28": [-1.02, -1.1, 3.82], "Si1": [-2.39, 3.39, -0.19], "O113": [-2.22, -3.14, -1.64], "O155": [-1.61, -1.37, -3.73], "O115": [3.08, 2.72, -1.47]}}], "charges_tried_and_not_held_with_the_passivant": {"r²SCAN": {"+2": "a hole lay in the stack's own filled states, wholly or in part", "−2": "an electron lay in the stack's own empty states, wholly or in part"}}, "run_times": ["r²SCAN relaxation in our DFT code, 9 runs (288 to 289 atoms): 176 to 822 s each on 16 vCPUs (AMD EPYC, Intel Xeon).", "search of the defect's forms with the learned potential PET-MAD, 2 runs (288 atoms): 193 to 315 s each on 16 vCPUs (AMD EPYC).", "r²SCAN single point with a search for lower states in our DFT code, 5 runs (288 to 289 atoms): 209 to 419 s each on 32 vCPUs (AMD EPYC).", "r²SCAN rough single points on the proposed forms in our DFT code, 2 runs (288 atoms): 117 to 292 s each on 16 vCPUs (AMD EPYC, Intel Xeon).", "r²SCAN relaxation in our DFT code, 2 runs (288 atoms): 195 to 267 s each on 32 vCPUs (AMD EPYC).", "HSE06 relaxation in our DFT code, 2 runs (288 to 289 atoms): 449 to 642 s each on 32 vCPUs (AMD EPYC).", "HSE06 single point with a search for lower states in our DFT code, 4 runs (288 to 289 atoms): 78 to 87 s each on one H200.", "HSE06 relaxation in our DFT code, 3 runs (288 atoms): 27 to 43 s each on one H200.", "HISS single point with a search for lower states in our DFT code, 3 runs (288 atoms): 98 to 116 s each on one H200.", "HISS single point with a search for lower states in our DFT code, 2 runs (288 to 289 atoms): 99 to 105 s each on one H100.", "TASK single point with a search for lower states in our DFT code, 4 runs (288 to 289 atoms): 211 to 557 s each on 32 vCPUs (AMD EPYC).", "HSE06 single point with a search for lower states in our DFT code (288 atoms): 2,865 s on 60 vCPUs (AMD EPYC)."]}